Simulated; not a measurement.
{"formula": "Ta3Mo8", "space_group": "C2/m", "property": "relaxed structure and formation energy", "method": {"name": "r²SCAN", "program": "dft", "known_error": "On alloys and other crystals with few anions or none in our tests, it missed measured formation enthalpies by 0.05 eV per atom and volumes by 1.5% on average. Its competing phases and elements may have used any of our builds. Put on one zero, their energies agreed within 0.13 meV per atom in nine of ten, but about one magnetic run in fifty ended in another state."}, "notes": ["A learned potential took the relaxation's first steps, and DFT finished it. No distortion of lower symmetry was looked for, except any that an order of spins or orbitals brings, so the crystal may be unstable against one.", "The values with spin–orbit coupling rest on a further run, with no atom moved. All the others leave it out.", "The hull is built from a list of measured and predicted phases of these elements, in the same method. Most of those were relaxed by a learned potential and then loosely by DFT, which in a few left the potential's cell as it was.", "In our tests the cohesive energies of 22 transition metals missed by 0.4 eV per atom on average, and a compound carries its elements' errors in proportion.", "The states at the Fermi level are averaged over about 0.1 eV.", "A label such as Ta1 counts that element's sites, in the structure's order.", "The formation energy is relative to bcc Ta and bcc Mo.", "Our list of phases has no other structure of this formula, so none was compared."], "values": {"formation_energy_eV_per_atom": -0.145, "energy_above_hull_meV_per_atom": 6, "cohesive_energy_eV_per_atom": 6.41, "band_gap_eV": 0.0, "states_at_fermi_level_per_eV_per_atom": 0.47, "unenhanced_sommerfeld_coefficient_mJ_per_K2_per_mol_of_atoms": 1.1, "density_g_per_cm3": 12.22, "volume_Å3_per_atom": 16.19, "magnetic_order": "none", "formation_energy_with_spin_orbit_eV_per_atom": -0.149, "band_gap_with_spin_orbit_eV": 0.0, "states_at_fermi_level_with_spin_orbit_per_eV_per_atom": 0.46, "dimensions_of_bonding": 3, "is_polar": false, "nearest_neighbours_Å": {"Mo–Mo": 2.67, "Ta–Mo": 2.75}, "neighbours": {"Ta1": "12 Mo (8 at 2.75 to 2.80 and 4 at 3.17 Å) and 2 Ta at 3.17 Å", "Ta2": "11 Mo (8 at 2.75 to 2.81 and 3 at 3.17 to 3.18 Å) and 3 Ta (1 at 3.17 and 2 at 3.18 Å)", "Mo1": "10 Mo (4 at 2.67 to 2.73 and 6 at 3.17 to 3.23 Å) and 4 Ta (3 at 2.78 and 1 at 2.80 Å)", "Mo2": "10 Mo (6 at 2.71 to 2.77 and 4 at 3.17 to 3.20 Å) and 4 Ta (1 at 2.79, 1 at 2.80 and 2 at 3.17 Å)", "Mo3": "9 Mo (3 at 2.71 to 2.74 and 6 at 3.17 to 3.23 Å) and 5 Ta (4 at 2.75 and 1 at 2.78 Å)", "Mo4": "10 Mo (7 at 2.73 to 2.79 and 3 at 3.18 to 3.19 Å) and 4 Ta (1 at 2.81, 2 at 3.17 and 1 at 3.18 Å)"}, "lowest_mixture_of_other_formulas": [{"formula": "TaMo2", "space_group": "I4/mmm", "share_of_atoms": 0.545, "formation_energy_eV_per_atom": -0.182, "structure_is_from": "OQMD"}, {"formula": "TaMo4", "space_group": "I4/mmm", "share_of_atoms": 0.455, "formation_energy_eV_per_atom": -0.115, "structure_is_from": "Alexandria"}], "energy_above_that_mixture_meV_per_atom": 6}, "structure": {"cell": {"a": 13.147, "b": 4.502, "c": 6.96, "beta": 120.15}, "sites": [["Ta", "2a", 0, 0, 0], ["Ta", "4i", 0.2714, 0, 0.3633], ["Mo", "4i", 0.0879, 0, 0.4566], ["Mo", "4i", 0.1833, 0, 0.9052], ["Mo", "4i", 0.3637, 0, 0.8211], ["Mo", "4i", 0.4565, 0, 0.2714]], "relaxed_in": "r²SCAN", "before_relaxation": {"source": "a guess, made by putting other elements into another crystal's structure, and relaxing or resizing it with learned potentials", "space_group": "C2/m", "cell": {"a": 13.169, "b": 4.511, "c": 6.971, "beta": 120.16}, "sites": [["Ta", "2a", 0, 0, 0], ["Ta", "4i", 0.271, 0, 0.3636], ["Mo", "4i", 0.0877, 0, 0.4572], ["Mo", "4i", 0.1841, 0, 0.9036], ["Mo", "4i", 0.3642, 0, 0.822], ["Mo", "4i", 0.4577, 0, 0.271]]}}, "notes_on_the_results": {"notes": ["The relaxed crystal is itself among the listed phases, one built by analogy with a form of TaW₂Mo₈.", "No lower state came from starting with parallel spins."]}, "run_times": {"relaxation_and_ground_state": ["The learned potential PET-MAD, first guess at the structure, which DFT may not use (11 atoms): 10 s on 4 vCPUs (Intel Xeon).", "r²SCAN single point, 2 runs (11 atoms): 15 s (200 k-points, light settings) and 17 s (48 k-points, spin-polarised) on 4 vCPUs (AMD EPYC).", "r²SCAN single point, 3 runs (11 atoms): from 10 s to 14 s (both of those: 200 k-points, spin-polarised, light settings) on 16 vCPUs (AMD EPYC), summing to 37 s.", "r²SCAN relaxation, 2 runs (11 atoms): 11 s (240 k-points, 5 steps) and 22 s (560 k-points, 4 steps) on 16 vCPUs (AMD EPYC).", "r²SCAN single point with band energies (11 atoms, 270 k-points, bands at 368 k-points): 16 s on 16 vCPUs (AMD EPYC).", "r²SCAN single point with density of states (11 atoms, 135 k-points, 1,080-point k-mesh for the density of states): 13 s on 16 vCPUs (AMD EPYC).", "r²SCAN+SOC single point with density of states (11 atoms, 135 k-points, 1,080-point k-mesh for the density of states): 46 s on 16 vCPUs (AMD EPYC).", "Together these used 41 vCPU-minutes."]}}